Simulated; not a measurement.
{"formula": "ScNiGe", "space_group": "Pnma", "property": "optical response and colour of a metal", "method": {"name": "r²SCAN", "program": "dft", "known_error": "In our tests on 21 metals, its reflectance near 633 nm missed the measured one by 4 percentage points in the median, but by 19 to 28 in copper, TiN and AuAl₂, and in an earlier test by 38 in VN."}, "notes": ["The spectrum is that of independent particles, without local fields or spin–orbit coupling. The free electrons' damping isn't calculated, but taken as 0.1 eV. The transitions between bands are smeared by 0.1 eV, and their lifetimes, which would smooth peaks and dips, are left out.", "A reflectance is a flat surface's at normal incidence, and the colour is that of its mirror reflection in daylight. They and ε are means over polarisations. The film is free-standing and has that mean ε, and the sunlight is AM1.5G. The sphere is far smaller than the wavelength, and a value for a range is a mean over photon energy.", "The lowest plasmon is taken as the first energy at which ε₁ rises through zero with an ε₂ under 2, or under 5 if that zero is sharp. The strongest peak of energy loss can lie far higher. Over 8 eV ε₁ often grazes zero, so the plasmon can be many eV wide, and another zero could have counted. Its energy hasn't been tested against measurement."], "caution": "The crystal's structure or ground state is in some doubt; see the notes after the results.", "structure": {"cell": {"a": 6.464, "b": 4.064, "c": 7.034}, "sites": [["Sc", "4c", 0.0063, 0.25, 0.2078], ["Ni", "4c", 0.3126, 0.25, 0.9207], ["Ge", "4c", 0.2044, 0.25, 0.5927]], "relaxed_in": "r²SCAN", "starting_structure": "a calculated one from the Materials Project"}, "values": {"unscreened_plasma_energy_of_free_electrons_eV": 3.56, "least_unscreened_plasma_energy_over_polarisations_eV": 2.84, "polarisation_of_plasmon_and_onset": "along b", "lowest_plasmon_eV": 16.86, "interband_onset_eV": null, "reflectance_percent": {"450 nm": 43, "550 nm": 44, "633 nm": 48, "650 nm": 49}, "permittivity_at_633_nm": {"ε1": 4.4, "ε2": 17}, "interband_ε2": {"0.5 eV": 46, "0.75 eV": 20, "1 eV": 20, "1.25 eV": 19, "1.5 eV": 15, "2 eV": 17, "3 eV": 13, "5 eV": 9.4}, "colour_CIELAB": {"L*": 73, "a*": 2, "b*": 2, "C*": 3}, "sunlight_absorbed_by_an_opaque_piece_percent": 50, "daylight_through_a_10_nm_film_percent": 30, "width_of_hyperbolic_range_eV": 0.0, "absorption_of_a_small_sphere_in_water_um2_per_um3": {"400 to 700 nm": 15, "700 to 1350 nm": 6.9}, "mean_interband_ε2_from_800_to_2500_nm": 21}, "ground_state": {"method": "r²SCAN", "program": "dft", "energy_above_hull_meV_per_atom": 0, "magnetic_order": "none"}, "notes_on_the_results": {"notes": ["The free electrons' plasma energy is 3.56 eV (3.2 along a, 4.5 along b and 2.8 along c). The plasmon is given for light polarised along b, where the crystal conducts best. That polarisation's ε₁ first rises through zero at 1.19 eV, but with an ε₂ of 11 that is too damped to count as a plasmon. The lowest zero that is sharp, or has little loss, is the plasmon at 16.86 eV.", "For light polarised along b, the ε₂ of the transitions between bands is already over 1 at 0.3 eV, the lowest energy that is looked at, so no onset is given. A clear window, in which it stays under 1 just above the plasmon, is looked for only where the plasmon lies under 5 eV.", "At 633 nm, by axis, ε is −1.2 + 14i along a, 5.4 + 16i along b and 9.1 + 21i along c. Depending on the polarisation, it reflects 50% along a, 45% along b and 50% along c, a contrast of 5 points.", "The absorption of a small sphere of it in water has no strong, clear peak between 0.5 and 5 eV, but rises to 49 μm² per μm³ by 5 eV. The sphere's plasmon needs ε₁ near −3.5 and a small ε₂.", "From 0.69 eV to 1.19 eV, ε₁ is negative for one polarisation and positive for another, and that is the widest of several such stretches. But to count as hyperbolic it has to be larger in size than ε₂ in both, and no such range is 0.05 eV wide. Within that stretch it comes nearest at 0.88 eV, where ε is 16 + 24i along a, −15 + 14i along b and −7.2 + 23i along c.", "The remaining notes are on the crystal's structure and ground state.", "Learned potentials relaxed some other structures of this formula and put them higher, and DFT didn't calculate them, so one may still be lower."]}, "run_times": {"this_property": ["r²SCAN single point with independent-particle optics (12 atoms, 320 k-points, 97 empty bands): 23 min on 4 vCPUs (AMD EPYC)."]}}